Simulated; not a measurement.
{"formula": "HfZrCo2Ir2Zn2", "space_group": "P-4m2", "property": "Bader charges", "method": {"name": "r²SCAN, with Bader's analysis of the density", "program": "our DFT code", "known_error": "In our tests on over 100 crystals, our DFT code's and VASP's mean charges of an element differed by 0.01 e in the median, and by about 0.3 e at most, in perchlorates, where our DFT code's match a calculation with all the electrons."}, "notes": ["A Bader charge is not an oxidation state: in a salt it's usually smaller, and in an alloy it also counts how the atoms share the space.", "Our own script averages the atoms' charges, and gives any maximum of the density on a bond between two like atoms of a non-metal or metalloid to those atoms.", "Electrons between the atoms, as in an electride, count as an atom's unless the density has a maximum there.", "The values leave out spin–orbit coupling.", "The remaining notes are on the crystal's structure and ground state.", "r²SCAN puts the magnetic metals Cr, Fe and Co too low in energy beside many of their compounds, so one that has been made can seem unstable, most of all where that element is among its competing phases.", "r²SCAN can give a metal moments that are too large, or that the real one lacks, and can choose the wrong order."], "values": {"mean_charges_e": {"Hf": 1.68, "Zr": 1.65, "Co": -0.28, "Ir": -1.64, "Zn": 0.26}, "mean_basin_volumes_Å3": {"Hf": 12.1, "Zr": 12.2, "Co": 13.6, "Ir": 21.7, "Zn": 11.9}}, "structure": {"cell": {"a": 4.402, "c": 6.12}, "sites": [["Hf", "1a", 0, 0, 0], ["Zr", "1c", 0.5, 0.5, 0.5], ["Co", "2g", 0, 0.5, 0.2481], ["Ir", "2g", 0, 0.5, 0.7521], ["Zn", "1b", 0.5, 0.5, 0], ["Zn", "1d", 0, 0, 0.5]], "relaxed_in": "r²SCAN", "starting_structure": "a calculated one from the Open Quantum Materials Database"}, "ground_state": {"method": "r²SCAN", "program": "our DFT code", "energy_above_hull_meV_per_atom": 104, "magnetic_order": "antiferromagnetic"}, "run_times": {"this_property": ["Our DFT code, r²SCAN single point with Bader charges (16 atoms, 400 k-points, spin-polarised): 88 s on 16 vCPUs (Intel Xeon)."]}}